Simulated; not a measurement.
{"formula": "YbAl2S4", "space_group": "Cccm", "property": "band gap under pressure", "method": {"name": "r²SCAN, from cells of slightly less and more volume with the shape and atoms relaxed, at 0 K", "program": "dft", "known_error": "In our tests of r²SCAN on nine mostly stiff crystals without moments, the gap's dE/d ln V was on average 1.0 eV from the measured one and its dE/dP 7 meV per GPa, though a soft crystal's error per GPa can be many times that."}, "notes": ["The slopes leave out spin–orbit coupling, which can change them.", "The remaining notes are on the crystal's structure and ground state.", "r²SCAN binds trivalent Yb too weakly, by about 0.6 eV for each Yb atom beyond its usual error, and divalent YbCl₂ by 0.4, in our tests against measurement.", "r²SCAN puts ytterbium's filled 4f states too high, so the real gap may be much wider than r²SCAN's.", "With spin–orbit coupling a gap in r²SCAN is usually too narrow, so it needn't be nearer the real one than the gap without."], "values": {"gap_slope_with_pressure_meV_per_GPa": -59.4, "gap_slope_with_log_volume_eV": 2.6, "least_direct_gap_slope_with_log_volume_eV": 2.61, "hydrostatic_bulk_modulus_GPa": 43.8}, "structure": {"cell": {"a": 5.947, "b": 10.077, "c": 10.096}, "sites": [["Yb", "4a", 0, 0, 0.25], ["Al", "8l", 0.0013, 0.2633, 0], ["S", "8k", 0.25, 0.25, 0.1689], ["S", "8l", 0.2298, 0.918, 0]], "relaxed_in": "r²SCAN", "starting_structure": "a guess, made by putting other elements into another crystal's structure, and relaxing or resizing it with learned potentials"}, "ground_state": {"method": "r²SCAN", "program": "dft", "energy_above_hull_meV_per_atom": 1, "band_gap_eV": 1.06, "band_gap_with_spin_orbit_eV": 0.57, "magnetic_order": "none"}, "notes_on_the_results": {"notes": ["With 2% less and more volume (steps of 0.02 in ln V), and the shape and atoms relaxed, the pressure changes by +0.91 and −0.84 GPa, which is a bulk modulus of 43.8 GPa. Each 1% of volume changes a by 0.16%, b by 0.45% and c by 0.39%.", "The r²SCAN gap changes by −52 meV when squeezed and by +52 meV when stretched, so dE/d ln V is 2.60 eV and dE/dP is −59.4 meV per GPa.", "The least direct gap changes by −52 meV when squeezed and by +52 meV when stretched, so its dE/d ln V is 2.61 eV and its dE/dP is −59.6 meV per GPa."]}, "run_times": {"this_property": ["r²SCAN relaxation in a fixed cell, 6 runs (14 atoms, 144 k-points): from 8 s to 20 s (both of those: 4 steps) on 16 vCPUs, summing to 75 s.", "r²SCAN single point with band energies, 3 runs (14 atoms, 32 k-points, bands at 54 k-points): 5 to 6 s each on 16 vCPUs, summing to 16 s.", "Together these used 24 vCPU-minutes."]}}